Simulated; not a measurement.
{"material": "PdGa₅ on GaAs(110)", "family": "metallic compounds on III–V and II–VI semiconductors", "design": {"semiconductor": "GaAs", "face": "(110)", "contact": "PdGa5"}, "name": "PdGa₅ on GaAs(110)", "semiconductor": "GaAs", "semiconductor_face": "(110)", "contact": "PdGa5", "contact_structure": "relaxed from COD 1522867", "contact_space_group": "I4/mcm", "spin": "none, so any magnetic order is left out", "terminating_element": null, "segregated_element": null, "method": "Periodic cells of alternating semiconductor and contact, each with two interfaces and its own orientation of the contact, which takes the strain. The learned potential PET-MAD chose each cell's endings and arrangement. Our DFT code then relaxed all but the semiconductor's middle in r²SCAN (PAW, 480 eV). A barrier joins r²SCAN's Fermi level to the bulk's HSE06 band edges through the electrostatic potential in that middle, with spin–orbit coupling in the valence edge. It and the interface energy are means of the cell's two interfaces. The interface energy is against the bulk semiconductor and the strained contact, whose strain energy is the learned potential's, at the chemical potentials given, which are in the middle of any range that is left free, and against the pure element for any added atoms. That with no reservoir has each cell at the potentials that favour it least, of those that the two crystals allow. A relaxation has settled once its forces are under 0.12 eV/Å and the next step promises under 0.03 eV, or once they are under 0.35 eV/Å and two steps have gained under 0.03 eV.", "check_against_measurements": {"summary": "This method failed its comparison with measurements on such contacts. Against 47 published barriers of cleanly laid contacts on III–V crystals, nearly all pure metals and two on an antimony-covered face, it was 0.30 eV off (root mean square), and 0.19 eV too low on average. The difference between two contacts on one crystal was 0.22 eV off, which is worse than the 0.17 eV of predicting none, though the difference between two semiconductors under one metal did beat that. These compounds, the ordered alloys and interface energies are unchecked. So these values are this method's, and aren't known to be a real contact's.", "properties": {}}, "notes": ["arsenic's chemical potential is against its layers as r²SCAN relaxed them, which lie much further apart than in grey arsenic", "every interface is clean and at 0 K; the search lets the outer 3 to 4 Å of each crystal mix, which for a reactive metal can take up most or all of the contact, as that may be only 11 Å thick", "the search is short and can miss the lowest arrangement, and the barriers have no image lowering or band bending", "the k-mesh is shifted to leave out the zone's centre, so states at a band's very edge aren't sampled; a negative barrier means that the Fermi level lies in the band, and its size is rough", "VASP supplied the band edges' small steps from the k-mesh to the true extrema, and the spin–orbit shift"], "electron_barrier_eV": 0.86, "hole_barrier_eV": 0.36, "hse06_band_gap_eV": 1.23, "interface_energy_J_per_m2": 0.62, "interface_energy_with_no_reservoir_J_per_m2": 0.75, "values_are": "means over the cells", "cells_without_a_result": 0, "barrier_standard_error_eV": 0.08, "barrier_standard_error_is": "from the 0.14 eV by which such a contact's cells usually scatter", "chemical_potentials_against_the_elements_eV": {"Ga": -0.13, "As": -0.77, "Pd": -0.66}, "cells": [{"contact_face": "(101)", "contact_strains_percent": [3.3, -3.6], "area_angstrom2": 113.7, "formula": "As65Ga154Pd19", "electron_barrier_eV": 0.86, "hole_barrier_eV": 0.37, "interface_energy_J_per_m2": 0.67, "k_mesh": [4, 2, 1], "largest_force_eV_per_angstrom": 0.055, "relaxation_settled": true, "thickest_mixed_layer_angstrom": 0.0, "contact_atoms": 107, "contact_atoms_over_3.6_angstrom_from_the_semiconductors": 75, "structure_from_the_learned_potential": {"lattice_angstrom": [[4.01, 5.671, 0.0], [-12.029, 11.341, 0.0], [-1.665, -0.795, 43.019]], "species": ["Ga", "Ga", "Ga", "Ga", "Ga", "Ga", "Ga", "Ga", "Ga", "Ga", "Ga", "Ga", "Pd", "Pd", "Ga", "Pd", "Ga", "Pd", "Ga", "Ga", "Ga", "Ga", "Ga", "Ga", "Ga", "Ga", "As", "Ga", "Ga", "Ga", "As", "Ga", "As", "As", "Ga", "As", "As", "As", "As", "Ga", "As", "As", "Ga", "Ga", "Ga", "Ga", "Ga", "Ga", "Ga", "Ga", "Ga", "As", "As", "As", "As", "As", "Ga", "As", "Ga", "As", "Ga", "As", "Ga", "As", "Ga", "As", "Ga", "As", "Ga", "As", "Ga", "As", "Ga", "As", "Ga", "As", "Ga", "As", "Ga", "As", "Ga", "As", "Ga", "As", "Ga", "As", "Ga", "As", "Ga", "As", "Ga", "As", "Ga", "As", "Ga", "As", "Ga", "As", "Ga", "As", "Ga", "As", "Ga", "As", "Ga", "As", "Ga", "As", "Ga", "As", "Ga", "As", "Ga", "As", "Ga", "As", "Ga", "As", "Ga", "As", "Ga", "As", "Ga", "As", "Ga", "As", "As", "As", "As", "As", "As", "Ga", "Ga", "Ga", "Ga", "Ga", "Ga", "Ga", "Ga", "Ga", "Ga", "As", "As", "As", "As", "As", "As", "As", "As", "As", "Ga", "Ga", "Ga", "As", "Ga", "Ga", "Ga", "Ga", "Ga", "Ga", "Ga", "Ga", "Ga", "Ga", "Ga", "Ga", "Ga", "Ga", "Ga", "Ga", "Ga", "Ga", "Pd", "Pd", "Pd", "Ga", "Ga", "Ga", "Pd", "Pd", "Ga", "Pd", "Ga", "Ga", "Ga", "Ga", "Ga", "Ga", "Ga", "Ga", "Ga", "Ga", "Ga", "Ga", "Ga", "Ga", "Pd", "Pd", "Pd", "Ga", "Ga", "Ga", "Ga", "Ga", "Ga", "Ga", "Ga", "Ga", "Ga", "Ga", "Ga", "Ga", "Ga", "Ga", "Pd", "Pd", "Pd", "Ga", "Ga", "Ga", "Ga", "Ga", "Ga", "Ga", "Ga", "Ga", "Ga", "Ga", "Ga", "Ga", "Ga", "Ga", "Pd", "Pd", "Pd", "Ga", "Ga", "Ga"], "cartesian_positions_angstrom": [[-1.083, 6.741, -16.805], [-10.539, 12.725, -16.858], [1.651, 7.076, -16.611], [-4.402, 12.46, -16.424], [-5.084, 7.003, -16.626], [-4.34, 9.596, -16.705], [-7.702, 12.714, -16.37], [-7.283, 15.309, -16.236], [-2.347, 4.276, -15.817], [-0.935, 9.092, -15.624], [-7.459, 9.095, -15.708], [2.242, 3.934, -15.387], [-9.329, 10.93, -15.482], [-2.617, 10.951, -15.47], [-0.302, 2.558, -15.317], [0.022, 5.166, -14.942], [-5.851, 13.69, -14.616], [-3.724, 8.129, -14.727], [-1.549, 6.944, -14.093], [-4.129, 5.542, -14.224], [-7.893, 16.846, -14.126], [-9.968, 12.94, -14.111], [1.77, 6.795, -13.99], [-4.728, 10.659, -14.11], [-6.198, 7.358, -14.07], [-7.24, 11.078, -14.01], [-0.017, 4.295, -12.333], [-5.956, 14.243, -12.147], [-1.977, 8.444, -12.086], [-2.022, 2.811, -12.112], [-4.022, 4.281, -12.062], [-10.014, 14.245, -11.996], [-7.979, 15.625, -11.981], [-4.042, 9.801, -11.929], [-6.089, 8.435, -11.846], [-7.963, 9.997, -11.909], [-1.996, 7.062, -10.053], [-5.979, 12.814, -10.098], [1.998, 7.098, -10.067], [0.002, 5.637, -10.173], [-10.025, 12.816, -10.007], [-6.026, 6.998, -9.925], [-3.995, 5.637, -10.018], [-8.005, 17.058, -10.001], [-4.042, 11.318, -9.977], [-7.999, 11.434, -9.968], [-1.995, 8.486, -8.033], [-1.996, 2.823, -8.031], [-6.002, 14.192, -8.037], [-6.026, 8.505, -7.994], [-10.035, 14.212, -7.998], [-0.008, 4.276, -8.08], [-4.0, 4.232, -8.014], [-8.013, 15.608, -8.018], [-4.017, 9.894, -7.997], [-8.01, 9.948, -8.013], [-8.019, 11.341, -6.015], [-6.015, 12.759, -6.015], [-4.01, 5.671, -6.015], [-2.005, 7.088, -6.015], [-4.01, 11.341, -6.015], [-6.015, 7.088, -6.015], [0.0, 0.0, -6.015], [-10.024, 12.759, -6.015], [0.0, 5.671, -6.015], [2.005, 7.088, -6.015], [-6.015, 14.176, -4.01], [-8.019, 9.924, -4.01], [-2.005, 8.506, -4.01], [-4.01, 4.253, -4.01], [-6.015, 8.506, -4.01], [-4.01, 9.924, -4.01], [2.005, 2.835, -4.01], [-8.019, 15.594, -4.01], [-2.005, 2.835, -4.01], [0.0, 4.253, -4.01], [-8.019, 11.341, -2.005], [-6.015, 12.759, -2.005], [-4.01, 5.671, -2.005], [-2.005, 7.088, -2.005], [-4.01, 11.341, -2.005], [-6.015, 7.088, -2.005], [4.01, 5.671, -2.005], [-10.024, 12.759, -2.005], [0.0, 5.671, -2.005], [2.005, 7.088, -2.005], [-6.015, 14.176, 0.0], [-8.019, 9.924, 0.0], [-2.005, 8.506, 0.0], [-4.01, 4.253, 0.0], [-6.015, 8.506, 0.0], [-4.01, 9.924, 0.0], [2.005, 2.835, 0.0], [-8.019, 15.594, 0.0], [-2.005, 2.835, 0.0], [0.0, 4.253, 0.0], [-8.019, 11.341, 2.005], [-6.015, 12.759, 2.005], [-4.01, 5.671, 2.005], [-2.005, 7.088, 2.005], [-4.01, 11.341, 2.005], [-6.015, 7.088, 2.005], [0.0, 0.0, 2.005], [-10.024, 12.759, 2.005], [0.0, 5.671, 2.005], [2.005, 7.088, 2.005], [-6.015, 14.176, 4.01], [-8.019, 9.924, 4.01], [-2.005, 8.506, 4.01], [-4.01, 4.253, 4.01], [-6.015, 8.506, 4.01], [-4.01, 9.924, 4.01], [2.005, 2.835, 4.01], [-8.019, 15.594, 4.01], [-2.005, 2.835, 4.01], [0.0, 4.253, 4.01], [-8.019, 11.341, 6.015], [-6.015, 12.759, 6.015], [-4.01, 5.671, 6.015], [-2.005, 7.088, 6.015], [-4.01, 11.341, 6.015], [-6.015, 7.088, 6.015], [0.0, 0.0, 6.015], [-10.024, 12.759, 6.015], [0.0, 5.671, 6.015], [2.005, 7.088, 6.015], [-3.998, 9.915, 7.994], [-4.015, 4.245, 8.004], [0.001, 4.227, 8.006], [-8.029, 9.949, 8.028], [-8.027, 15.6, 8.054], [-6.028, 8.53, 8.014], [-6.018, 14.196, 8.002], [-1.999, 8.495, 8.02], [-2.004, 2.813, 8.037], [-10.024, 14.155, 8.057], [-4.064, 5.731, 9.948], [-3.986, 11.356, 9.965], [-0.01, 5.638, 9.998], [-8.022, 11.396, 10.023], [-8.009, 16.978, 10.113], [-5.987, 12.76, 9.98], [-2.008, 7.043, 10.006], [-6.044, 7.163, 10.054], [1.995, 7.051, 10.055], [-10.039, 12.77, 10.124], [-4.08, 4.26, 11.873], [-3.953, 9.892, 11.921], [-0.029, 4.21, 11.993], [-8.027, 10.024, 12.046], [-2.077, 2.831, 12.033], [-2.004, 8.406, 12.033], [-5.912, 14.115, 12.005], [-7.963, 15.474, 12.112], [-6.014, 8.59, 12.085], [-10.05, 14.133, 12.208], [-4.807, 5.293, 13.938], [-3.419, 11.081, 13.986], [-5.356, 12.64, 13.928], [-0.222, 5.316, 14.159], [-8.488, 11.112, 14.244], [1.244, 7.552, 14.215], [-7.476, 16.45, 14.339], [-1.897, 7.214, 14.27], [-5.901, 7.621, 14.379], [-10.276, 13.041, 14.504], [1.756, 4.142, 15.565], [-6.051, 14.675, 15.604], [-3.342, 9.157, 15.63], [-1.045, 3.358, 15.674], [-7.093, 9.459, 15.751], [0.072, 9.438, 15.781], [-3.891, 6.65, 15.808], [2.881, 6.349, 15.806], [-6.713, 12.064, 15.873], [0.583, 6.507, 16.932], [-6.194, 6.497, 16.912], [-8.966, 12.14, 16.913], [-1.644, 7.816, 17.056], [0.931, 2.165, 17.04], [-4.874, 10.786, 17.107], [-4.497, 13.395, 17.182], [-2.169, 5.24, 17.231], [-7.467, 16.437, 17.24], [-6.839, 13.212, 18.28], [-1.364, 1.914, 18.298], [-4.05, 7.605, 18.263], [-9.331, 14.396, 18.5], [0.108, 8.797, 18.479], [-6.638, 8.76, 18.439], [-9.137, 9.965, 18.347], [0.22, 4.327, 18.297], [-2.427, 10.002, 18.309], [-11.052, 12.472, 19.565], [-1.661, 6.842, 19.562], [-4.406, 12.438, 19.589], [-7.431, 15.449, 19.7], [-2.032, 4.156, 19.754], [-4.727, 9.776, 19.678], [-7.036, 11.115, 19.872], [2.359, 5.475, 19.875], [-4.344, 5.475, 19.859], [-8.996, 13.63, 21.055], [0.41, 7.98, 21.063], [-6.306, 7.944, 20.994], [-9.571, 10.737, 21.041], [-0.106, 5.136, 20.966], [-2.878, 10.746, 21.049], [-6.18, 13.572, 21.14], [-0.774, 2.306, 21.096], [-3.458, 7.936, 21.06], [-8.092, 16.13, 22.237], [-2.71, 4.749, 22.262], [-5.461, 10.45, 22.179], [-7.734, 11.774, 22.39], [1.657, 6.133, 22.421], [-5.023, 6.09, 22.389], [-8.148, 9.032, 22.524], [1.298, 3.471, 22.592], [-1.338, 9.099, 22.595], [-10.08, 11.598, 23.706], [-0.666, 5.88, 23.727], [-3.367, 11.571, 23.655], [-0.487, 1.58, 23.657], [-3.124, 7.16, 23.651], [-5.95, 12.533, 24.006], [-8.354, 13.953, 23.789], [1.045, 8.355, 23.954], [-5.673, 8.288, 23.674], [1.784, 5.089, 24.898], [-4.889, 5.075, 24.896], [-7.838, 10.681, 24.88], [1.401, 2.493, 25.046], [-1.26, 8.129, 25.078], [-7.996, 8.122, 24.938], [-6.368, 15.063, 25.13], [-0.991, 3.737, 25.44], [-3.574, 9.451, 25.099]]}, "structure_relaxed_in_r2scan": {"lattice_angstrom": [[4.01, 5.671, 0.0], [-12.029, 11.341, 0.0], [-1.576, -0.787, 43.071]], "species": ["Ga", "Ga", "Ga", "Ga", "Ga", "Ga", "Ga", "Ga", "Ga", "Ga", "Ga", "Ga", "Pd", "Pd", "Ga", "Pd", "Ga", "Pd", "Ga", "Ga", "Ga", "Ga", "Ga", "Ga", "Ga", "Ga", "As", "Ga", "Ga", "Ga", "As", "Ga", "As", "As", "Ga", "As", "As", "As", "As", "Ga", "As", "As", "Ga", "Ga", "Ga", "Ga", "Ga", "Ga", "Ga", "Ga", "Ga", "As", "As", "As", "As", "As", "Ga", "As", "Ga", "As", "Ga", "As", "Ga", "As", "Ga", "As", "Ga", "As", "Ga", "As", "Ga", "As", "Ga", "As", "Ga", "As", "Ga", "As", "Ga", "As", "Ga", "As", "Ga", "As", "Ga", "As", "Ga", "As", "Ga", "As", "Ga", "As", "Ga", "As", "Ga", "As", "Ga", "As", "Ga", "As", "Ga", "As", "Ga", "As", "Ga", "As", "Ga", "As", "Ga", "As", "Ga", "As", "Ga", "As", "Ga", "As", "Ga", "As", "Ga", "As", "Ga", "As", "Ga", "As", "Ga", "As", "As", "As", "As", "As", "As", "Ga", "Ga", "Ga", "Ga", "Ga", "Ga", "Ga", "Ga", "Ga", "Ga", "As", "As", "As", "As", "As", "As", "As", "As", "As", "Ga", "Ga", "Ga", "As", "Ga", "Ga", "Ga", "Ga", "Ga", "Ga", "Ga", "Ga", "Ga", "Ga", "Ga", "Ga", "Ga", "Ga", "Ga", "Ga", "Ga", "Ga", "Pd", "Pd", "Pd", "Ga", "Ga", "Ga", "Pd", "Pd", "Ga", "Pd", "Ga", "Ga", "Ga", "Ga", "Ga", "Ga", "Ga", "Ga", "Ga", "Ga", "Ga", "Ga", "Ga", "Ga", "Pd", "Pd", "Pd", "Ga", "Ga", "Ga", "Ga", "Ga", "Ga", "Ga", "Ga", "Ga", "Ga", "Ga", "Ga", "Ga", "Ga", "Ga", "Pd", "Pd", "Pd", "Ga", "Ga", "Ga", "Ga", "Ga", "Ga", "Ga", "Ga", "Ga", "Ga", "Ga", "Ga", "Ga", "Ga", "Ga", "Pd", "Pd", "Pd", "Ga", "Ga", "Ga"], "cartesian_positions_angstrom": [[-1.106, 6.71, -16.842], [-10.549, 12.682, -16.873], [1.668, 7.055, -16.601], [-4.406, 12.486, -16.504], [-5.052, 6.999, -16.603], [-4.396, 9.598, -16.694], [-7.7, 12.692, -16.346], [-7.315, 15.314, -16.278], [-2.38, 4.237, -15.792], [-1.041, 9.075, -15.673], [-7.471, 9.072, -15.695], [2.243, 3.936, -15.403], [-9.359, 10.875, -15.451], [-2.653, 10.949, -15.5], [-0.254, 2.6, -15.368], [0.038, 5.185, -14.954], [-5.887, 13.743, -14.633], [-3.621, 8.122, -14.724], [-1.519, 6.913, -14.074], [-4.173, 5.51, -14.237], [-7.867, 16.82, -14.072], [-9.954, 12.911, -14.104], [1.835, 6.814, -14.01], [-4.692, 10.708, -14.069], [-6.154, 7.356, -14.074], [-7.243, 11.052, -14.002], [-0.024, 4.3, -12.333], [-5.941, 14.245, -12.153], [-2.008, 8.44, -12.085], [-2.031, 2.819, -12.12], [-4.046, 4.285, -12.06], [-10.026, 14.232, -12.004], [-7.988, 15.601, -11.945], [-4.062, 9.801, -11.9], [-6.107, 8.418, -11.844], [-7.957, 10.011, -11.876], [-2.005, 7.064, -10.044], [-5.97, 12.825, -10.084], [1.99, 7.11, -10.06], [0.0, 5.642, -10.176], [-10.031, 12.816, -9.997], [-6.036, 6.999, -9.904], [-4.004, 5.641, -10.013], [-8.015, 17.064, -9.994], [-4.051, 11.316, -9.956], [-7.99, 11.455, -9.946], [-1.994, 8.484, -8.032], [-2.0, 2.825, -8.03], [-6.004, 14.196, -8.034], [-6.029, 8.509, -7.988], [-10.037, 14.21, -7.997], [-0.008, 4.278, -8.081], [-4.002, 4.237, -8.01], [-8.017, 15.612, -8.016], [-4.013, 9.889, -7.987], [-8.011, 9.954, -8.01], [-8.019, 11.341, -6.015], [-6.015, 12.759, -6.015], [-4.01, 5.671, -6.015], [-2.005, 7.088, -6.015], [-4.01, 11.341, -6.015], [-6.015, 7.088, -6.015], [0.0, 0.0, -6.015], [-10.024, 12.759, -6.015], [0.0, 5.671, -6.015], [2.005, 7.088, -6.015], [-6.015, 14.176, -4.01], [-8.019, 9.924, -4.01], [-2.005, 8.506, -4.01], [-4.01, 4.253, -4.01], [-6.015, 8.506, -4.01], [-4.01, 9.924, -4.01], [2.005, 2.835, -4.01], [-8.019, 15.594, -4.01], [-2.005, 2.835, -4.01], [0.0, 4.253, -4.01], [-8.019, 11.341, -2.005], [-6.015, 12.759, -2.005], [-4.01, 5.671, -2.005], [-2.005, 7.088, -2.005], [-4.01, 11.341, -2.005], [-6.015, 7.088, -2.005], [4.01, 5.671, -2.005], [-10.024, 12.759, -2.005], [0.0, 5.671, -2.005], [2.005, 7.088, -2.005], [-6.015, 14.176, 0.0], [-8.019, 9.924, 0.0], [-2.005, 8.506, 0.0], [-4.01, 4.253, 0.0], [-6.015, 8.506, 0.0], [-4.01, 9.924, 0.0], [2.005, 2.835, 0.0], [-8.019, 15.594, 0.0], [-2.005, 2.835, 0.0], [0.0, 4.253, 0.0], [-8.019, 11.341, 2.005], [-6.015, 12.759, 2.005], [-4.01, 5.671, 2.005], [-2.005, 7.088, 2.005], [-4.01, 11.341, 2.005], [-6.015, 7.088, 2.005], [0.0, 0.0, 2.005], [-10.024, 12.759, 2.005], [0.0, 5.671, 2.005], [2.005, 7.088, 2.005], [-6.015, 14.176, 4.01], [-8.019, 9.924, 4.01], [-2.005, 8.506, 4.01], [-4.01, 4.253, 4.01], [-6.015, 8.506, 4.01], [-4.01, 9.924, 4.01], [2.005, 2.835, 4.01], [-8.019, 15.594, 4.01], [-2.005, 2.835, 4.01], [0.0, 4.253, 4.01], [-8.019, 11.341, 6.015], [-6.015, 12.759, 6.015], [-4.01, 5.671, 6.015], [-2.005, 7.088, 6.015], [-4.01, 11.341, 6.015], [-6.015, 7.088, 6.015], [0.0, 0.0, 6.015], [-10.024, 12.759, 6.015], [0.0, 5.671, 6.015], [2.005, 7.088, 6.015], [-3.999, 9.913, 7.984], [-4.012, 4.246, 7.995], [0.002, 4.223, 7.987], [-8.029, 9.952, 8.021], [-8.029, 15.6, 8.049], [-6.032, 8.533, 8.01], [-6.018, 14.199, 7.995], [-1.999, 8.498, 8.014], [-2.005, 2.815, 8.031], [-10.027, 14.154, 8.056], [-4.061, 5.741, 9.924], [-3.984, 11.356, 9.944], [-0.011, 5.631, 9.966], [-8.021, 11.407, 10.003], [-8.008, 16.974, 10.104], [-5.983, 12.761, 9.958], [-1.999, 7.044, 9.986], [-6.045, 7.165, 10.039], [1.992, 7.041, 10.026], [-10.042, 12.772, 10.114], [-4.08, 4.269, 11.837], [-3.959, 9.866, 11.87], [-0.045, 4.185, 11.933], [-8.037, 10.044, 12.023], [-2.099, 2.806, 12.008], [-1.991, 8.396, 12.025], [-5.903, 14.106, 11.998], [-7.98, 15.456, 12.091], [-6.03, 8.588, 12.078], [-10.064, 14.116, 12.224], [-4.797, 5.318, 13.895], [-3.419, 11.072, 13.932], [-5.345, 12.635, 13.926], [-0.221, 5.306, 14.085], [-8.47, 11.091, 14.242], [1.255, 7.557, 14.21], [-7.525, 16.446, 14.313], [-1.835, 7.298, 14.322], [-5.909, 7.611, 14.371], [-10.264, 13.009, 14.522], [1.694, 4.15, 15.54], [-5.996, 14.688, 15.564], [-3.38, 9.168, 15.647], [-1.064, 3.377, 15.689], [-7.12, 9.424, 15.726], [0.032, 9.424, 15.731], [-3.892, 6.648, 15.815], [2.844, 6.354, 15.827], [-6.746, 12.1, 15.872], [0.596, 6.493, 17.022], [-6.22, 6.525, 16.876], [-8.996, 12.154, 16.902], [-1.608, 7.812, 17.046], [0.924, 2.186, 17.022], [-4.92, 10.788, 17.06], [-4.51, 13.389, 17.208], [-2.192, 5.237, 17.206], [-7.468, 16.455, 17.202], [-6.85, 13.186, 18.289], [-1.343, 1.898, 18.326], [-4.051, 7.579, 18.271], [-9.364, 14.39, 18.548], [0.09, 8.774, 18.54], [-6.648, 8.778, 18.439], [-9.144, 9.978, 18.323], [0.209, 4.33, 18.321], [-2.42, 10.014, 18.276], [-11.058, 12.49, 19.618], [-1.656, 6.851, 19.587], [-4.429, 12.44, 19.595], [-7.439, 15.475, 19.674], [-2.041, 4.172, 19.758], [-4.719, 9.76, 19.686], [-7.053, 11.107, 19.864], [2.307, 5.471, 19.889], [-4.383, 5.48, 19.848], [-9.004, 13.666, 21.079], [0.4, 8.004, 21.093], [-6.306, 7.956, 20.999], [-9.594, 10.722, 21.094], [-0.203, 5.17, 21.098], [-2.912, 10.804, 21.065], [-6.177, 13.59, 21.135], [-0.765, 2.325, 21.144], [-3.43, 7.947, 21.083], [-8.07, 16.112, 22.27], [-2.707, 4.725, 22.329], [-5.428, 10.437, 22.222], [-7.703, 11.771, 22.363], [1.68, 6.147, 22.42], [-5.007, 6.079, 22.4], [-8.126, 9.004, 22.526], [1.27, 3.446, 22.603], [-1.355, 9.09, 22.597], [-10.05, 11.559, 23.735], [-0.655, 5.826, 23.821], [-3.36, 11.553, 23.691], [-0.438, 1.518, 23.697], [-3.097, 7.16, 23.659], [-5.918, 12.589, 23.961], [-8.324, 13.97, 23.789], [1.08, 8.352, 24.01], [-5.657, 8.294, 23.717], [1.85, 5.088, 24.955], [-4.823, 5.072, 24.966], [-7.801, 10.694, 24.928], [1.444, 2.474, 25.074], [-1.224, 8.11, 25.139], [-7.974, 8.124, 24.988], [-6.365, 15.058, 25.181], [-0.934, 3.706, 25.473], [-3.574, 9.46, 25.105]]}}, {"contact_face": "(110)", "contact_strains_percent": [5.6, -4.5], "area_angstrom2": 91.0, "formula": "As52Ga124Pd18", "electron_barrier_eV": 0.88, "hole_barrier_eV": 0.34, "interface_energy_J_per_m2": 0.57, "k_mesh": [4, 2, 1], "largest_force_eV_per_angstrom": 0.052, "relaxation_settled": true, "thickest_mixed_layer_angstrom": 0.0, "contact_atoms": 90, "contact_atoms_over_3.6_angstrom_from_the_semiconductors": 71, "structure_from_the_learned_potential": {"lattice_angstrom": [[4.01, 5.671, 0.0], [-12.029, 5.671, 0.0], [1.932, 2.52, 43.603]], "species": ["Ga", "Ga", "Ga", "Ga", "Ga", "Ga", "Ga", "Ga", "Ga", "Ga", "Ga", "Ga", "Pd", "Pd", "Pd", "Pd", "Pd", "Ga", "Ga", "Ga", "Ga", "Ga", "Ga", "Ga", "Ga", "Ga", "As", "Ga", "Ga", "As", "As", "As", "Ga", "As", "As", "As", "Ga", "Ga", "Ga", "As", "Ga", "Ga", "Ga", "Ga", "Ga", "As", "As", "As", "As", "Ga", "As", "Ga", "As", "Ga", "As", "Ga", "As", "Ga", "As", "Ga", "As", "Ga", "As", "Ga", "As", "Ga", "As", "Ga", "As", "Ga", "As", "Ga", "As", "Ga", "As", "Ga", "As", "Ga", "As", "Ga", "As", "Ga", "As", "Ga", "As", "Ga", "As", "Ga", "As", "Ga", "As", "Ga", "As", "Ga", "As", "Ga", "As", "Ga", "As", "Ga", "As", "Ga", "As", "Ga", "As", "As", "As", "As", "As", "Ga", "Ga", "Ga", "Ga", "Ga", "Ga", "As", "Ga", "Ga", "As", "As", "As", "As", "As", "As", "Ga", "As", "Ga", "Ga", "Ga", "Pd", "Ga", "Ga", "Ga", "Ga", "Ga", "Ga", "Ga", "Ga", "Pd", "Pd", "Pd", "Pd", "Ga", "Ga", "Ga", "Ga", "Ga", "Ga", "Ga", "Ga", "Ga", "Ga", "Ga", "Ga", "Ga", "Ga", "Ga", "Ga", "Pd", "Pd", "Ga", "Ga", "Ga", "Ga", "Pd", "Pd", "Ga", "Ga", "Ga", "Ga", "Ga", "Ga", "Ga", "Ga", "Ga", "Ga", "Ga", "Ga", "Ga", "Ga", "Ga", "Ga", "Pd", "Pd", "Ga", "Ga", "Ga", "Ga", "Pd", "Pd", "Ga", "Ga", "Ga", "Ga"], "cartesian_positions_angstrom": [[-5.046, 6.38, -17.358], [0.313, 6.097, -17.357], [-1.15, 1.152, -17.375], [-7.03, 4.035, -17.35], [-5.559, 8.976, -17.39], [-2.462, 7.066, -17.286], [-8.345, 10.017, -17.284], [0.751, 3.482, -17.254], [-10.313, 6.357, -16.281], [-4.401, 3.295, -15.904], [-1.813, 4.105, -15.839], [-7.542, 7.239, -15.87], [-9.56, 8.748, -15.423], [-6.038, 5.229, -15.328], [-1.003, 6.509, -15.193], [-0.301, 2.114, -15.172], [-6.681, 9.675, -15.211], [-2.688, 8.259, -14.422], [-8.377, 4.756, -14.487], [-3.58, 5.599, -14.415], [0.584, 4.639, -14.417], [-2.686, 1.647, -14.3], [-5.38, 7.554, -14.228], [3.259, 5.322, -14.302], [-10.33, 6.751, -13.756], [-2.082, 2.794, -12.112], [-3.933, 4.424, -12.138], [-1.962, 8.706, -12.039], [-5.983, 8.541, -12.022], [-8.079, 9.891, -12.084], [0.008, 4.106, -12.058], [-8.05, 4.384, -11.985], [-10.025, 8.372, -11.854], [-1.953, 7.149, -10.111], [-2.025, 1.4, -10.076], [-6.012, 7.124, -10.018], [-3.973, 5.75, -10.073], [-0.002, 5.648, -10.098], [-8.068, 11.292, -10.036], [-10.054, 7.013, -9.878], [-8.005, 5.715, -9.951], [-2.017, 2.825, -8.047], [-1.964, 8.505, -8.042], [-6.008, 8.516, -8.01], [-10.054, 8.525, -7.976], [-3.99, 4.292, -8.06], [-0.023, 4.266, -8.044], [-8.037, 9.909, -8.009], [-7.992, 4.235, -8.002], [-8.019, 5.671, -6.015], [-6.015, 7.088, -6.015], [-4.01, 5.671, -6.015], [-2.005, 7.088, -6.015], [0.0, 0.0, -6.015], [-10.024, 7.088, -6.015], [0.0, 5.671, -6.015], [-2.005, 1.418, -6.015], [-6.015, 8.506, -4.01], [-8.019, 4.253, -4.01], [-6.015, 2.835, -4.01], [-4.01, 4.253, -4.01], [2.005, 2.835, -4.01], [-8.019, 9.924, -4.01], [-2.005, 2.835, -4.01], [0.0, 4.253, -4.01], [-8.019, 5.671, -2.005], [-6.015, 7.088, -2.005], [-4.01, 5.671, -2.005], [-2.005, 7.088, -2.005], [-12.029, 5.671, -2.005], [-10.024, 7.088, -2.005], [0.0, 5.671, -2.005], [-2.005, 1.418, -2.005], [-6.015, 8.506, 0.0], [-8.019, 4.253, 0.0], [-6.015, 2.835, 0.0], [-4.01, 4.253, 0.0], [2.005, 2.835, 0.0], [-8.019, 9.924, 0.0], [-2.005, 2.835, 0.0], [0.0, 4.253, 0.0], [-8.019, 5.671, 2.005], [-6.015, 7.088, 2.005], [-4.01, 5.671, 2.005], [-2.005, 7.088, 2.005], [0.0, 0.0, 2.005], [-10.024, 7.088, 2.005], [0.0, 5.671, 2.005], [-2.005, 1.418, 2.005], [-6.015, 8.506, 4.01], [-8.019, 4.253, 4.01], [-6.015, 2.835, 4.01], [-4.01, 4.253, 4.01], [-10.024, 8.506, 4.01], [-8.019, 9.924, 4.01], [-2.005, 2.835, 4.01], [0.0, 4.253, 4.01], [-8.019, 5.671, 6.015], [-6.015, 7.088, 6.015], [-4.01, 5.671, 6.015], [-2.005, 7.088, 6.015], [0.0, 0.0, 6.015], [-10.024, 7.088, 6.015], [0.0, 5.671, 6.015], [-2.005, 1.418, 6.015], [-4.026, 4.235, 7.998], [0.039, 4.228, 7.99], [-8.064, 4.259, 8.037], [-8.011, 9.962, 8.061], [-2.043, 8.527, 8.004], [-1.993, 2.849, 8.008], [-6.046, 8.49, 8.043], [-9.982, 8.488, 8.048], [0.016, 5.725, 9.913], [-4.048, 5.648, 9.994], [-2.02, 7.021, 9.925], [-7.994, 11.43, 10.067], [-8.046, 5.598, 10.114], [-1.996, 1.487, 10.032], [-6.065, 7.028, 10.043], [-9.995, 7.159, 10.14], [-3.96, 9.589, 11.984], [-4.069, 4.254, 12.014], [-0.071, 4.589, 12.063], [-1.96, 2.977, 12.014], [-7.95, 10.019, 12.086], [1.953, 3.106, 12.047], [-1.834, 8.177, 12.048], [-6.105, 8.372, 12.091], [-0.579, 6.335, 13.892], [-4.748, 5.316, 14.176], [-1.693, 1.5, 14.024], [-7.506, 4.619, 14.256], [-6.712, 7.224, 14.272], [-7.692, 11.099, 14.355], [1.248, 2.279, 14.282], [-1.722, 8.415, 14.805], [-0.626, 3.978, 14.946], [-3.174, 3.406, 15.198], [-4.267, 7.699, 15.202], [-9.074, 6.329, 15.201], [1.84, 4.941, 15.241], [-5.875, 9.614, 15.808], [-2.52, 5.859, 15.718], [-8.482, 8.774, 15.851], [0.298, 6.754, 16.179], [-3.194, 8.863, 17.261], [-5.194, 6.528, 17.257], [-10.558, 6.759, 17.277], [-4.595, 3.96, 17.284], [2.9, 6.03, 17.3], [0.901, 3.668, 17.326], [-7.737, 5.8, 17.32], [-1.727, 2.932, 17.335], [0.292, 6.705, 18.661], [-5.651, 9.586, 18.405], [-2.6, 5.848, 18.332], [-8.636, 8.678, 18.437], [-4.144, 7.678, 19.463], [1.879, 4.858, 19.54], [-1.635, 8.318, 19.546], [-7.605, 11.076, 19.537], [-6.697, 7.201, 19.554], [-0.687, 4.322, 19.62], [-3.144, 3.475, 19.512], [-9.163, 6.294, 19.567], [-4.835, 5.284, 20.434], [1.187, 2.431, 20.451], [-7.497, 4.483, 20.449], [-1.456, 1.635, 20.447], [-4.019, 2.278, 21.751], [-10.047, 5.117, 21.799], [-2.829, 7.153, 21.744], [-8.825, 10.008, 21.804], [-5.41, 8.305, 21.739], [0.577, 5.458, 21.795], [-8.319, 7.493, 21.775], [-2.331, 4.646, 21.769], [-4.831, 5.266, 23.088], [1.154, 2.448, 23.089], [-7.481, 4.484, 23.109], [-1.495, 1.645, 23.103], [-9.174, 6.285, 24.021], [-3.164, 3.435, 23.997], [-6.656, 7.157, 23.928], [-0.718, 4.354, 23.978], [-7.654, 11.21, 24.038], [-1.608, 8.262, 23.985], [-4.125, 7.707, 24.006], [1.82, 4.884, 24.054], [-5.648, 9.576, 25.105], [0.283, 6.74, 25.154], [-8.615, 8.705, 24.853], [-2.662, 5.826, 25.103]]}, "structure_relaxed_in_r2scan": {"lattice_angstrom": [[4.01, 5.671, 0.0], [-12.029, 5.671, 0.0], [1.958, 2.507, 43.664]], "species": ["Ga", "Ga", "Ga", "Ga", "Ga", "Ga", "Ga", "Ga", "Ga", "Ga", "Ga", "Ga", "Pd", "Pd", "Pd", "Pd", "Pd", "Ga", "Ga", "Ga", "Ga", "Ga", "Ga", "Ga", "Ga", "Ga", "As", "Ga", "Ga", "As", "As", "As", "Ga", "As", "As", "As", "Ga", "Ga", "Ga", "As", "Ga", "Ga", "Ga", "Ga", "Ga", "As", "As", "As", "As", "Ga", "As", "Ga", "As", "Ga", "As", "Ga", "As", "Ga", "As", "Ga", "As", "Ga", "As", "Ga", "As", "Ga", "As", "Ga", "As", "Ga", "As", "Ga", "As", "Ga", "As", "Ga", "As", "Ga", "As", "Ga", "As", "Ga", "As", "Ga", "As", "Ga", "As", "Ga", "As", "Ga", "As", "Ga", "As", "Ga", "As", "Ga", "As", "Ga", "As", "Ga", "As", "Ga", "As", "Ga", "As", "As", "As", "As", "As", "Ga", "Ga", "Ga", "Ga", "Ga", "Ga", "As", "Ga", "Ga", "As", "As", "As", "As", "As", "As", "Ga", "As", "Ga", "Ga", "Ga", "Pd", "Ga", "Ga", "Ga", "Ga", "Ga", "Ga", "Ga", "Ga", "Pd", "Pd", "Pd", "Pd", "Ga", "Ga", "Ga", "Ga", "Ga", "Ga", "Ga", "Ga", "Ga", "Ga", "Ga", "Ga", "Ga", "Ga", "Ga", "Ga", "Pd", "Pd", "Ga", "Ga", "Ga", "Ga", "Pd", "Pd", "Ga", "Ga", "Ga", "Ga", "Ga", "Ga", "Ga", "Ga", "Ga", "Ga", "Ga", "Ga", "Ga", "Ga", "Ga", "Ga", "Pd", "Pd", "Ga", "Ga", "Ga", "Ga", "Pd", "Pd", "Ga", "Ga", "Ga", "Ga"], "cartesian_positions_angstrom": [[-5.08, 6.432, -17.412], [0.277, 6.116, -17.359], [-1.154, 1.153, -17.383], [-7.015, 4.061, -17.381], [-5.553, 9.029, -17.425], [-2.486, 7.101, -17.281], [-8.385, 10.02, -17.299], [0.718, 3.529, -17.233], [-10.305, 6.366, -16.282], [-4.398, 3.297, -15.901], [-1.81, 4.1, -15.8], [-7.587, 7.227, -15.844], [-9.582, 8.784, -15.419], [-6.013, 5.26, -15.338], [-1.044, 6.525, -15.178], [-0.276, 2.098, -15.173], [-6.714, 9.665, -15.257], [-2.751, 8.289, -14.513], [-8.393, 4.81, -14.476], [-3.589, 5.542, -14.369], [0.544, 4.658, -14.356], [-2.676, 1.638, -14.383], [-5.372, 7.589, -14.265], [3.274, 5.314, -14.258], [-10.299, 6.789, -13.768], [-2.063, 2.786, -12.104], [-3.932, 4.388, -12.112], [-1.98, 8.678, -12.066], [-5.981, 8.511, -12.038], [-8.075, 9.877, -12.05], [0.039, 4.071, -12.002], [-8.057, 4.395, -11.977], [-9.999, 8.341, -11.82], [-1.954, 7.135, -10.111], [-2.014, 1.388, -10.07], [-5.992, 7.12, -10.006], [-3.968, 5.729, -10.045], [0.004, 5.637, -10.086], [-8.053, 11.286, -10.022], [-10.04, 6.999, -9.842], [-7.983, 5.718, -9.939], [-2.011, 2.818, -8.045], [-1.965, 8.494, -8.042], [-6.0, 8.518, -8.006], [-10.054, 8.533, -7.964], [-3.987, 4.276, -8.05], [-0.024, 4.267, -8.037], [-8.03, 9.905, -8.003], [-7.982, 4.232, -8.002], [-8.019, 5.671, -6.015], [-6.015, 7.088, -6.015], [-4.01, 5.671, -6.015], [-2.005, 7.088, -6.015], [0.0, 0.0, -6.015], [-10.024, 7.088, -6.015], [0.0, 5.671, -6.015], [-2.005, 1.418, -6.015], [-6.015, 8.506, -4.01], [-8.019, 4.253, -4.01], [-6.015, 2.835, -4.01], [-4.01, 4.253, -4.01], [2.005, 2.835, -4.01], [-8.019, 9.924, -4.01], [-2.005, 2.835, -4.01], [0.0, 4.253, -4.01], [-8.019, 5.671, -2.005], [-6.015, 7.088, -2.005], [-4.01, 5.671, -2.005], [-2.005, 7.088, -2.005], [-12.029, 5.671, -2.005], [-10.024, 7.088, -2.005], [0.0, 5.671, -2.005], [-2.005, 1.418, -2.005], [-6.015, 8.506, 0.0], [-8.019, 4.253, 0.0], [-6.015, 2.835, 0.0], [-4.01, 4.253, 0.0], [2.005, 2.835, 0.0], [-8.019, 9.924, 0.0], [-2.005, 2.835, 0.0], [0.0, 4.253, 0.0], [-8.019, 5.671, 2.005], [-6.015, 7.088, 2.005], [-4.01, 5.671, 2.005], [-2.005, 7.088, 2.005], [0.0, 0.0, 2.005], [-10.024, 7.088, 2.005], [0.0, 5.671, 2.005], [-2.005, 1.418, 2.005], [-6.015, 8.506, 4.01], [-8.019, 4.253, 4.01], [-6.015, 2.835, 4.01], [-4.01, 4.253, 4.01], [-10.024, 8.506, 4.01], [-8.019, 9.924, 4.01], [-2.005, 2.835, 4.01], [0.0, 4.253, 4.01], [-8.019, 5.671, 6.015], [-6.015, 7.088, 6.015], [-4.01, 5.671, 6.015], [-2.005, 7.088, 6.015], [0.0, 0.0, 6.015], [-10.024, 7.088, 6.015], [0.0, 5.671, 6.015], [-2.005, 1.418, 6.015], [-4.015, 4.24, 7.988], [0.047, 4.217, 7.974], [-8.059, 4.26, 8.026], [-8.007, 9.954, 8.05], [-2.036, 8.538, 7.993], [-1.99, 2.854, 7.999], [-6.039, 8.488, 8.039], [-9.976, 8.478, 8.048], [0.03, 5.709, 9.881], [-4.029, 5.662, 9.969], [-1.997, 7.024, 9.895], [-7.99, 11.417, 10.042], [-8.031, 5.584, 10.103], [-1.989, 1.471, 10.01], [-6.054, 7.026, 10.025], [-9.986, 7.142, 10.132], [-3.918, 9.562, 11.921], [-4.064, 4.276, 11.961], [-0.085, 4.567, 12.016], [-1.977, 2.959, 11.998], [-7.943, 9.993, 12.058], [1.949, 3.1, 12.034], [-1.778, 8.149, 12.037], [-6.078, 8.369, 12.077], [-0.579, 6.285, 13.849], [-4.708, 5.275, 14.165], [-1.746, 1.519, 14.061], [-7.52, 4.594, 14.211], [-6.662, 7.186, 14.314], [-7.707, 11.083, 14.316], [1.23, 2.313, 14.34], [-1.71, 8.392, 14.754], [-0.626, 3.979, 14.995], [-3.207, 3.38, 15.263], [-4.231, 7.689, 15.208], [-9.083, 6.332, 15.168], [1.9, 4.943, 15.272], [-5.863, 9.604, 15.759], [-2.512, 5.834, 15.696], [-8.42, 8.743, 15.834], [0.27, 6.71, 16.163], [-3.204, 8.889, 17.248], [-5.171, 6.497, 17.267], [-10.548, 6.782, 17.264], [-4.627, 3.938, 17.316], [2.88, 6.087, 17.342], [0.923, 3.679, 17.341], [-7.756, 5.789, 17.3], [-1.719, 2.97, 17.37], [0.216, 6.707, 18.651], [-5.723, 9.589, 18.362], [-2.589, 5.869, 18.329], [-8.601, 8.7, 18.432], [-4.169, 7.708, 19.496], [1.867, 4.875, 19.588], [-1.659, 8.38, 19.584], [-7.624, 11.141, 19.56], [-6.696, 7.126, 19.524], [-0.677, 4.27, 19.649], [-3.146, 3.471, 19.551], [-9.181, 6.313, 19.583], [-4.826, 5.292, 20.469], [1.176, 2.445, 20.496], [-7.504, 4.497, 20.476], [-1.454, 1.636, 20.455], [-3.99, 2.26, 21.784], [-10.004, 5.096, 21.823], [-2.834, 7.162, 21.753], [-8.842, 10.019, 21.826], [-5.453, 8.29, 21.755], [0.529, 5.448, 21.831], [-8.343, 7.524, 21.789], [-2.352, 4.669, 21.803], [-4.82, 5.292, 23.112], [1.155, 2.478, 23.132], [-7.48, 4.501, 23.138], [-1.506, 1.67, 23.102], [-9.192, 6.303, 24.066], [-3.184, 3.462, 24.056], [-6.635, 7.09, 23.911], [-0.7, 4.291, 24.018], [-7.658, 11.236, 24.041], [-1.607, 8.294, 23.978], [-4.113, 7.74, 24.001], [1.839, 4.924, 24.098], [-5.706, 9.559, 25.174], [0.207, 6.728, 25.25], [-8.549, 8.724, 24.893], [-2.604, 5.856, 25.154]]}}, {"contact_face": "(101)", "contact_strains_percent": [7.0, -6.8], "area_angstrom2": 113.7, "formula": "As70Ga136Pd16", "electron_barrier_eV": 0.85, "hole_barrier_eV": 0.38, "interface_energy_J_per_m2": 0.61, "k_mesh": [4, 2, 1], "largest_force_eV_per_angstrom": 0.054, "relaxation_settled": true, "thickest_mixed_layer_angstrom": 0.0, "contact_atoms": 82, "contact_atoms_over_3.6_angstrom_from_the_semiconductors": 58, "structure_from_the_learned_potential": {"lattice_angstrom": [[4.01, 5.671, 0.0], [-12.029, 11.341, 0.0], [-1.872, -0.481, 41.264]], "species": ["Ga", "Ga", "Ga", "Ga", "Pd", "Pd", "Pd", "Ga", "Ga", "Ga", "Ga", "Ga", "Ga", "Ga", "Ga", "Pd", "Ga", "Ga", "Ga", "Pd", "Pd", "Ga", "Ga", "Ga", "Ga", "Ga", "Ga", "As", "Ga", "Ga", "As", "Ga", "As", "Ga", "Ga", "As", "As", "As", "As", "As", "Ga", "Ga", "As", "As", "Ga", "Ga", "Ga", "Ga", "Ga", "Ga", "Ga", "Ga", "As", "As", "As", "As", "As", "Ga", "As", "Ga", "As", "Ga", "As", "Ga", "As", "Ga", "As", "Ga", "As", "Ga", "As", "Ga", "As", "Ga", "As", "Ga", "As", "Ga", "As", "Ga", "As", "Ga", "As", "Ga", "As", "Ga", "As", "Ga", "As", "Ga", "As", "Ga", "As", "Ga", "As", "Ga", "As", "Ga", "As", "Ga", "As", "Ga", "As", "Ga", "As", "Ga", "As", "Ga", "As", "Ga", "As", "Ga", "As", "Ga", "As", "Ga", "As", "Ga", "As", "Ga", "As", "Ga", "As", "Ga", "As", "Ga", "As", "As", "As", "As", "As", "As", "Ga", "Ga", "Ga", "Ga", "Ga", "Ga", "Ga", "Ga", "Ga", "Ga", "As", "As", "As", "As", "As", "As", "As", "As", "Ga", "Ga", "As", "Ga", "Ga", "Ga", "As", "Ga", "Ga", "Ga", "Ga", "As", "As", "As", "As", "As", "Ga", "Ga", "Ga", "Ga", "Ga", "Ga", "Pd", "Pd", "Ga", "Pd", "Ga", "Ga", "Ga", "Ga", "Ga", "Ga", "Pd", "Ga", "Ga", "Ga", "Ga", "Ga", "Ga", "Pd", "Pd", "Ga", "Ga", "Pd", "Ga", "Ga", "Ga", "Ga", "Ga", "Ga", "Ga", "Ga", "Ga", "Ga", "Ga", "Ga", "Ga", "Pd", "Pd", "Pd", "Ga", "Ga", "Ga", "Ga", "Ga", "Ga", "Ga", "Ga", "Ga", "Ga", "Ga", "Ga"], "cartesian_positions_angstrom": [[3.014, 5.105, -17.023], [-6.498, 10.43, -17.058], [-9.327, 13.426, -17.077], [-4.141, 4.537, -16.425], [-8.828, 9.156, -16.88], [-2.333, 8.866, -16.72], [0.726, 3.69, -16.749], [-6.707, 7.602, -16.632], [-0.323, 7.193, -16.379], [-0.294, 1.648, -15.563], [-4.589, 8.994, -15.45], [-1.762, 3.698, -15.522], [-7.368, 14.665, -15.506], [-2.566, 10.973, -15.308], [-9.396, 11.064, -15.427], [-7.166, 10.208, -14.659], [1.775, 4.461, -14.555], [-4.828, 13.661, -14.616], [-2.19, 7.711, -14.391], [-9.856, 13.288, -14.544], [-0.468, 5.643, -14.372], [-3.148, 5.37, -14.049], [-5.252, 7.005, -13.98], [1.609, 7.09, -13.994], [-4.848, 11.199, -14.002], [-11.698, 11.163, -13.992], [-7.456, 12.578, -13.784], [-7.974, 9.699, -12.249], [-2.037, 8.7, -12.141], [-10.039, 14.218, -12.192], [-0.099, 4.312, -12.18], [-6.14, 14.053, -12.056], [-3.935, 4.29, -11.975], [-5.949, 8.31, -11.967], [-2.01, 2.769, -11.947], [-4.133, 10.004, -11.944], [-7.992, 15.662, -11.876], [-1.991, 7.193, -10.127], [-9.988, 12.8, -10.126], [-6.041, 12.716, -10.011], [-8.036, 11.276, -10.157], [-0.034, 5.677, -10.109], [2.001, 7.062, -9.961], [-6.01, 7.036, -9.922], [-3.954, 5.725, -9.991], [-4.027, 11.344, -9.938], [-7.981, 17.087, -9.938], [-1.982, 8.507, -8.04], [-10.017, 14.178, -8.054], [-6.03, 14.168, -8.018], [-6.028, 8.518, -7.994], [-1.996, 2.847, -7.998], [-8.041, 9.924, -8.072], [-0.001, 4.269, -8.062], [-3.984, 4.266, -8.014], [-8.011, 15.599, -7.998], [-4.009, 9.901, -7.98], [-8.019, 11.341, -6.015], [-6.015, 12.759, -6.015], [-4.01, 5.671, -6.015], [-2.005, 7.088, -6.015], [-4.01, 11.341, -6.015], [-6.015, 7.088, -6.015], [0.0, 0.0, -6.015], [-10.024, 12.759, -6.015], [0.0, 5.671, -6.015], [2.005, 7.088, -6.015], [-6.015, 14.176, -4.01], [-8.019, 9.924, -4.01], [-2.005, 8.506, -4.01], [-4.01, 4.253, -4.01], [-6.015, 8.506, -4.01], [-4.01, 9.924, -4.01], [2.005, 2.835, -4.01], [-8.019, 15.594, -4.01], [-2.005, 2.835, -4.01], [0.0, 4.253, -4.01], [-8.019, 11.341, -2.005], [-6.015, 12.759, -2.005], [-4.01, 5.671, -2.005], [-2.005, 7.088, -2.005], [-4.01, 11.341, -2.005], [-6.015, 7.088, -2.005], [4.01, 5.671, -2.005], [-10.024, 12.759, -2.005], [0.0, 5.671, -2.005], [2.005, 7.088, -2.005], [-6.015, 14.176, 0.0], [-8.019, 9.924, 0.0], [-2.005, 8.506, 0.0], [-4.01, 4.253, 0.0], [-6.015, 8.506, 0.0], [-4.01, 9.924, 0.0], [2.005, 2.835, 0.0], [-8.019, 15.594, 0.0], [-2.005, 2.835, 0.0], [0.0, 4.253, 0.0], [-8.019, 11.341, 2.005], [-6.015, 12.759, 2.005], [-4.01, 5.671, 2.005], [-2.005, 7.088, 2.005], [-4.01, 11.341, 2.005], [-6.015, 7.088, 2.005], [0.0, 0.0, 2.005], [-10.024, 12.759, 2.005], [0.0, 5.671, 2.005], [2.005, 7.088, 2.005], [-6.015, 14.176, 4.01], [-8.019, 9.924, 4.01], [-2.005, 8.506, 4.01], [-4.01, 4.253, 4.01], [-6.015, 8.506, 4.01], [-4.01, 9.924, 4.01], [2.005, 2.835, 4.01], [-8.019, 15.594, 4.01], [-2.005, 2.835, 4.01], [0.0, 4.253, 4.01], [-8.019, 11.341, 6.015], [-6.015, 12.759, 6.015], [-4.01, 5.671, 6.015], [-2.005, 7.088, 6.015], [-4.01, 11.341, 6.015], [-6.015, 7.088, 6.015], [0.0, 0.0, 6.015], [-10.024, 12.759, 6.015], [0.0, 5.671, 6.015], [2.005, 7.088, 6.015], [-4.003, 4.229, 7.982], [-8.029, 9.923, 8.007], [-4.012, 9.92, 8.01], [-8.029, 15.591, 8.023], [0.005, 4.261, 8.052], [-2.006, 8.504, 8.009], [-6.021, 8.509, 8.019], [-6.024, 14.174, 8.029], [-10.035, 14.171, 8.032], [-1.988, 2.82, 8.042], [-4.018, 5.672, 9.941], [-8.041, 11.355, 9.992], [-4.02, 11.348, 10.005], [-8.02, 16.983, 10.046], [0.017, 5.676, 10.083], [-2.004, 7.064, 9.995], [-6.02, 7.088, 10.022], [-6.028, 12.755, 10.046], [-10.05, 12.762, 10.058], [2.027, 7.101, 10.092], [-4.038, 4.242, 11.913], [-8.032, 9.913, 11.969], [-4.004, 9.922, 12.001], [-2.03, 8.475, 11.98], [-6.018, 8.519, 12.024], [-8.018, 15.55, 12.06], [-5.998, 14.121, 12.097], [-1.987, 2.914, 12.082], [-10.036, 14.15, 12.1], [0.019, 4.332, 12.177], [-4.075, 5.785, 13.767], [-7.932, 11.308, 13.967], [-8.09, 16.986, 14.041], [-3.878, 11.188, 14.105], [-2.101, 7.201, 14.085], [-6.046, 7.194, 14.112], [-10.034, 12.688, 14.163], [-5.906, 12.718, 14.188], [2.027, 7.214, 14.141], [0.044, 5.741, 14.307], [1.419, 3.605, 15.374], [-7.808, 9.394, 15.658], [-3.124, 9.057, 15.604], [-0.551, 10.02, 15.71], [-8.196, 15.58, 16.1], [-6.133, 14.054, 16.364], [-5.53, 8.207, 16.377], [-1.572, 2.559, 16.367], [-9.068, 13.206, 16.699], [-0.761, 5.054, 16.686], [-7.018, 11.687, 16.854], [-3.939, 13.123, 17.311], [-9.824, 10.715, 17.282], [-3.528, 6.784, 17.33], [-4.963, 10.318, 17.611], [-3.048, 4.308, 17.627], [-1.421, 8.62, 17.696], [3.268, 6.128, 17.784], [0.808, 2.798, 17.754], [-7.471, 13.845, 18.581], [1.121, 7.622, 18.615], [-5.583, 7.7, 18.849], [-1.25, 6.321, 18.849], [-10.565, 12.188, 19.211], [1.063, 5.05, 19.076], [-1.446, 10.639, 19.244], [-3.744, 11.745, 19.352], [-8.158, 10.997, 19.396], [-7.535, 15.831, 20.282], [-2.331, 4.118, 20.189], [-5.079, 9.765, 20.441], [-7.771, 8.457, 20.16], [2.326, 2.934, 20.177], [-1.299, 8.182, 20.532], [-3.598, 6.712, 20.342], [-6.06, 12.405, 20.314], [-0.872, 1.393, 20.452], [-2.837, 11.513, 21.72], [-9.502, 11.921, 21.666], [-0.316, 5.848, 21.338], [-7.339, 10.242, 21.91], [2.133, 4.906, 21.688], [-4.484, 4.6, 21.626], [-3.252, 8.694, 22.198], [-5.758, 14.681, 21.891], [-0.15, 3.313, 22.074], [-4.939, 10.509, 23.167], [-7.588, 16.398, 22.943], [-2.313, 4.894, 22.973], [-6.907, 12.431, 22.901], [1.78, 7.013, 23.045], [-4.832, 6.064, 23.668], [-6.545, 8.084, 23.111], [-9.071, 14.137, 23.08], [-0.566, 8.009, 23.155]]}, "structure_relaxed_in_r2scan": {"lattice_angstrom": [[4.01, 5.671, 0.0], [-12.029, 11.341, 0.0], [-1.898, -0.468, 41.374]], "species": ["Ga", "Ga", "Ga", "Ga", "Pd", "Pd", "Pd", "Ga", "Ga", "Ga", "Ga", "Ga", "Ga", "Ga", "Ga", "Pd", "Ga", "Ga", "Ga", "Pd", "Pd", "Ga", "Ga", "Ga", "Ga", "Ga", "Ga", "As", "Ga", "Ga", "As", "Ga", "As", "Ga", "Ga", "As", "As", "As", "As", "As", "Ga", "Ga", "As", "As", "Ga", "Ga", "Ga", "Ga", "Ga", "Ga", "Ga", "Ga", "As", "As", "As", "As", "As", "Ga", "As", "Ga", "As", "Ga", "As", "Ga", "As", "Ga", "As", "Ga", "As", "Ga", "As", "Ga", "As", "Ga", "As", "Ga", "As", "Ga", "As", "Ga", "As", "Ga", "As", "Ga", "As", "Ga", "As", "Ga", "As", "Ga", "As", "Ga", "As", "Ga", "As", "Ga", "As", "Ga", "As", "Ga", "As", "Ga", "As", "Ga", "As", "Ga", "As", "Ga", "As", "Ga", "As", "Ga", "As", "Ga", "As", "Ga", "As", "Ga", "As", "Ga", "As", "Ga", "As", "Ga", "As", "Ga", "As", "As", "As", "As", "As", "As", "Ga", "Ga", "Ga", "Ga", "Ga", "Ga", "Ga", "Ga", "Ga", "Ga", "As", "As", "As", "As", "As", "As", "As", "As", "Ga", "Ga", "As", "Ga", "Ga", "Ga", "As", "Ga", "Ga", "Ga", "Ga", "As", "As", "As", "As", "As", "Ga", "Ga", "Ga", "Ga", "Ga", "Ga", "Pd", "Pd", "Ga", "Pd", "Ga", "Ga", "Ga", "Ga", "Ga", "Ga", "Pd", "Ga", "Ga", "Ga", "Ga", "Ga", "Ga", "Pd", "Pd", "Ga", "Ga", "Pd", "Ga", "Ga", "Ga", "Ga", "Ga", "Ga", "Ga", "Ga", "Ga", "Ga", "Ga", "Ga", "Ga", "Pd", "Pd", "Pd", "Ga", "Ga", "Ga", "Ga", "Ga", "Ga", "Ga", "Ga", "Ga", "Ga", "Ga", "Ga"], "cartesian_positions_angstrom": [[2.984, 5.166, -17.036], [-6.482, 10.41, -17.067], [-9.35, 13.416, -17.103], [-4.069, 4.48, -16.412], [-8.8, 9.181, -16.924], [-2.259, 8.794, -16.789], [0.732, 3.698, -16.843], [-6.679, 7.559, -16.688], [-0.235, 7.075, -16.241], [-0.305, 1.672, -15.611], [-4.527, 9.001, -15.488], [-1.649, 3.844, -15.431], [-7.4, 14.722, -15.514], [-2.513, 10.908, -15.354], [-9.369, 11.082, -15.439], [-7.155, 10.226, -14.666], [1.718, 4.445, -14.585], [-4.93, 13.66, -14.676], [-2.242, 7.688, -14.42], [-9.888, 13.278, -14.552], [-0.475, 5.698, -14.13], [-3.186, 5.363, -13.964], [-5.237, 6.997, -14.041], [1.64, 7.146, -14.049], [-4.821, 11.198, -14.047], [-11.7, 11.194, -13.98], [-7.472, 12.628, -13.748], [-7.992, 9.67, -12.241], [-2.056, 8.675, -12.161], [-10.023, 14.23, -12.182], [-0.08, 4.272, -12.063], [-6.159, 14.073, -12.03], [-3.946, 4.234, -11.931], [-5.958, 8.28, -12.004], [-2.003, 2.731, -11.934], [-4.153, 9.999, -11.957], [-8.005, 15.694, -11.856], [-2.003, 7.188, -10.12], [-9.974, 12.802, -10.119], [-6.053, 12.715, -9.995], [-8.034, 11.253, -10.173], [-0.042, 5.687, -10.055], [1.993, 7.055, -9.927], [-6.013, 7.025, -9.929], [-3.958, 5.707, -9.979], [-4.037, 11.343, -9.945], [-7.976, 17.108, -9.912], [-1.997, 8.504, -8.041], [-10.008, 14.178, -8.055], [-6.034, 14.166, -8.014], [-6.038, 8.513, -8.002], [-2.01, 2.852, -7.987], [-8.045, 9.922, -8.072], [-0.003, 4.259, -8.04], [-4.0, 4.262, -8.003], [-8.006, 15.603, -7.993], [-4.019, 9.901, -7.984], [-8.019, 11.341, -6.015], [-6.015, 12.759, -6.015], [-4.01, 5.671, -6.015], [-2.005, 7.088, -6.015], [-4.01, 11.341, -6.015], [-6.015, 7.088, -6.015], [0.0, 0.0, -6.015], [-10.024, 12.759, -6.015], [0.0, 5.671, -6.015], [2.005, 7.088, -6.015], [-6.015, 14.176, -4.01], [-8.019, 9.924, -4.01], [-2.005, 8.506, -4.01], [-4.01, 4.253, -4.01], [-6.015, 8.506, -4.01], [-4.01, 9.924, -4.01], [2.005, 2.835, -4.01], [-8.019, 15.594, -4.01], [-2.005, 2.835, -4.01], [0.0, 4.253, -4.01], [-8.019, 11.341, -2.005], [-6.015, 12.759, -2.005], [-4.01, 5.671, -2.005], [-2.005, 7.088, -2.005], [-4.01, 11.341, -2.005], [-6.015, 7.088, -2.005], [4.01, 5.671, -2.005], [-10.024, 12.759, -2.005], [0.0, 5.671, -2.005], [2.005, 7.088, -2.005], [-6.015, 14.176, 0.0], [-8.019, 9.924, 0.0], [-2.005, 8.506, 0.0], [-4.01, 4.253, 0.0], [-6.015, 8.506, 0.0], [-4.01, 9.924, 0.0], [2.005, 2.835, 0.0], [-8.019, 15.594, 0.0], [-2.005, 2.835, 0.0], [0.0, 4.253, 0.0], [-8.019, 11.341, 2.005], [-6.015, 12.759, 2.005], [-4.01, 5.671, 2.005], [-2.005, 7.088, 2.005], [-4.01, 11.341, 2.005], [-6.015, 7.088, 2.005], [0.0, 0.0, 2.005], [-10.024, 12.759, 2.005], [0.0, 5.671, 2.005], [2.005, 7.088, 2.005], [-6.015, 14.176, 4.01], [-8.019, 9.924, 4.01], [-2.005, 8.506, 4.01], [-4.01, 4.253, 4.01], [-6.015, 8.506, 4.01], [-4.01, 9.924, 4.01], [2.005, 2.835, 4.01], [-8.019, 15.594, 4.01], [-2.005, 2.835, 4.01], [0.0, 4.253, 4.01], [-8.019, 11.341, 6.015], [-6.015, 12.759, 6.015], [-4.01, 5.671, 6.015], [-2.005, 7.088, 6.015], [-4.01, 11.341, 6.015], [-6.015, 7.088, 6.015], [0.0, 0.0, 6.015], [-10.024, 12.759, 6.015], [0.0, 5.671, 6.015], [2.005, 7.088, 6.015], [-4.001, 4.227, 7.975], [-8.029, 9.927, 8.007], [-4.011, 9.921, 8.006], [-8.029, 15.593, 8.025], [0.008, 4.264, 8.041], [-2.005, 8.503, 8.001], [-6.022, 8.51, 8.012], [-6.026, 14.177, 8.023], [-10.036, 14.171, 8.029], [-1.985, 2.819, 8.038], [-4.017, 5.666, 9.932], [-8.043, 11.361, 9.99], [-4.021, 11.358, 9.987], [-8.023, 16.977, 10.053], [0.025, 5.673, 10.067], [-2.0, 7.056, 9.97], [-6.016, 7.086, 10.003], [-6.028, 12.763, 10.037], [-10.054, 12.766, 10.055], [2.03, 7.102, 10.08], [-4.036, 4.227, 11.888], [-8.033, 9.911, 11.955], [-4.013, 9.919, 11.958], [-2.035, 8.476, 11.939], [-6.023, 8.52, 11.996], [-8.015, 15.547, 12.068], [-5.994, 14.115, 12.1], [-1.976, 2.912, 12.067], [-10.042, 14.155, 12.099], [0.016, 4.35, 12.153], [-4.081, 5.768, 13.748], [-7.921, 11.292, 13.98], [-8.123, 16.974, 14.071], [-3.881, 11.182, 14.068], [-2.118, 7.201, 14.029], [-6.053, 7.184, 14.054], [-10.031, 12.662, 14.148], [-5.9, 12.7, 14.165], [2.015, 7.233, 14.126], [0.017, 5.755, 14.289], [1.526, 3.619, 15.296], [-7.818, 9.382, 15.667], [-3.135, 9.05, 15.555], [-0.63, 10.047, 15.686], [-8.163, 15.604, 16.202], [-6.117, 14.019, 16.376], [-5.551, 8.228, 16.308], [-1.598, 2.592, 16.349], [-9.061, 13.182, 16.666], [-0.756, 5.026, 16.658], [-7.021, 11.665, 17.032], [-3.913, 13.052, 17.295], [-9.751, 10.674, 17.325], [-3.474, 6.851, 17.265], [-4.994, 10.259, 17.695], [-3.103, 4.37, 17.602], [-1.411, 8.633, 17.673], [3.282, 6.19, 17.814], [0.844, 2.838, 17.7], [-7.592, 13.868, 18.61], [1.131, 7.67, 18.608], [-5.608, 7.666, 18.789], [-1.23, 6.347, 18.839], [-10.498, 12.224, 19.201], [1.086, 5.099, 18.995], [-1.495, 10.572, 19.303], [-3.753, 11.737, 19.404], [-8.152, 10.925, 19.459], [-7.571, 15.879, 20.275], [-2.312, 4.12, 20.143], [-5.084, 9.694, 20.455], [-7.684, 8.4, 20.31], [2.189, 3.035, 20.222], [-1.296, 8.185, 20.582], [-3.591, 6.672, 20.205], [-6.079, 12.416, 20.332], [-0.877, 1.444, 20.496], [-2.768, 11.523, 21.777], [-9.442, 12.006, 21.666], [-0.319, 5.812, 21.264], [-7.337, 10.255, 21.999], [2.141, 4.982, 21.788], [-4.397, 4.627, 21.627], [-3.367, 8.47, 22.171], [-5.767, 14.729, 21.916], [-0.08, 3.31, 22.132], [-4.847, 10.48, 23.146], [-7.55, 16.438, 22.948], [-2.251, 5.009, 23.011], [-6.891, 12.424, 23.012], [1.719, 7.07, 23.118], [-4.821, 6.011, 23.712], [-6.529, 8.09, 23.197], [-9.126, 14.171, 23.193], [-0.769, 7.796, 23.2]]}}], "notes_on_the_results": {"notes": ["the search could add or remove atoms at the chemical potentials given, as if from a reservoir, and the interface energy includes what that gained; had the two crystals been their only source, with pure elements left over, the same cells would give 0.75 J/m², or less if those elements reacted in turn", "the calculated gap is 0.2 to 0.4 eV narrower than the measured one"]}, "run_times": ["structure search with the learned potential PET-MAD, 3 runs (194 to 238 atoms): 614 to 1,426 s each on 16 vCPUs (AMD EPYC, Intel Xeon).", "r²SCAN relaxation in our DFT code, 3 runs (194 to 238 atoms): 142 to 369 s each on 60 vCPUs (AMD EPYC).", "r²SCAN single point in our DFT code (238 atoms): 1,309 s on 60 vCPUs (AMD EPYC).", "r²SCAN single point in our DFT code, 2 runs (194 to 222 atoms): 193 to 302 s each on 60 vCPUs (AMD EPYC)."]}